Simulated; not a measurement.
{"formula": "RbV2SbO8", "space_group": "Pnma", "property": "effective masses", "method": {"name": "r²SCAN without spin–orbit coupling or phonons, as the bare bands' conductivity masses, averaged over each edge's carriers at 300 K", "program": "The DFT code and BoltzTraP2 26.3.1"}, "notes": ["A carrier's mass is the harmonic mean over directions.", "The distance to the next band is the least at one k-point, among the states within 0.1 eV of the edge.", "Values are capped at 50 mₑ. A heavier mass is only rough, and the interpolation's noise can make it far too light.", "Coordinates of k are in the reciprocal axes of the conventional cell.", "The remaining notes are on the crystal's structure and ground state.", "In a chromate or an alkali metal's vanadate, the gap in r²SCAN can be too wide, as four were by 15 to 23% in our tests."], "caution": "Some of these results are doubtful; see the notes after them.", "structure": {"cell": {"a": 14.912, "b": 5.563, "c": 8.754}, "sites": [["Rb", "4c", 0.1118, 0.25, 0.0511], ["V", "4c", 0.2164, 0.25, 0.4823], ["V", "4c", 0.4784, 0.25, 0.7952], ["Sb", "4c", 0.3752, 0.25, 0.1734], ["O", "4c", 0.1315, 0.25, 0.3718], ["O", "4c", 0.3156, 0.25, 0.3744], ["O", "4c", 0.3945, 0.25, 0.6801], ["O", "4c", 0.4448, 0.25, 0.9827], ["O", "8d", 0.0437, 0.5022, 0.7561], ["O", "8d", 0.2105, 0.508, 0.5978]], "relaxed_in": "r²SCAN", "starting_structure": "a measured one from the Crystallography Open Database"}, "values": {"electron_mass_mₑ": 3.5, "electron_masses_by_direction_mₑ": {"along b": 1.3, "along a": 11, "along c": "over 50"}, "electron_density_of_states_mass_mₑ": 8.7, "effective_density_of_conduction_states_at_300_K_per_cm3": 6.5e+20, "conduction_bottom_at": "near k = (0.02, 0.46, 0.01)", "distance_to_the_next_conduction_band_eV": 0.0, "hole_mass_mₑ": 5.7, "hole_masses_by_direction_mₑ": {"along b": 2.2, "along a": 19, "along c": 40}, "hole_density_of_states_mass_mₑ": 9.9, "effective_density_of_valence_states_at_300_K_per_cm3": 7.8e+20, "valence_top_at": "zone-boundary point k = (0, 0, 0.5)", "distance_to_the_next_valence_band_eV": 0.0}, "ground_state": {"method": "r²SCAN", "program": "dft", "energy_above_hull_meV_per_atom": 0, "magnetic_order": "none"}, "notes_on_the_results": {"notes": ["Electrons, whose edge lies at a point near k = (0.02, 0.46, 0.01): 1.34 mₑ along b, 11.2 along a and 94 along c, with a harmonic mean of 3.54. Their density-of-states mass, with all bands and valleys, is 8.73 mₑ. At the edge's own wavevector, the next band lies 0.02 eV higher. Among the states within 0.1 eV of the edge, that vertical distance falls to zero.", "Two bands meet at the valence top, to within 5 meV."], "on_the_method": {"known_error": "We have no test on bands as narrow as its electrons' and holes', whose masses depend strongly on the functional, and whose real carriers often hop as small polarons."}}, "run_times": {"this_property": ["r²SCAN single point with band energies, 5 runs (48 atoms, 12 k-points): from 21 s (bands at 24 k-points) to 2.6 min (bands at 320 k-points) on 16 vCPUs (AMD EPYC), summing to 8.9 min.", "r²SCAN single point with band energies (48 atoms, 12 k-points, bands at 2 k-points): 24 s on 4 vCPUs (AMD EPYC).", "BoltzTraP2, band interpolation and Boltzmann transport (48 atoms, 18 bands, 379 irreducible k-points): 4 s on 4 vCPUs (Intel Xeon).", "Together these used 2.4 vCPU-hours."]}}